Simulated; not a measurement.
{"formula": "LaUCl6", "space_group": "P-6", "property": "refractive index and optical absorption", "method": {"name": "r²SCAN+U by independent particles, moved to HSE06's gap, without excitons, local fields, phonons or spin–orbit coupling", "program": "dft", "known_error": "We have no test on magnets, and in our tests on 54 other crystals with direct gaps over 1.2 eV, it missed the refractive index measured below the gap by 3% on average."}, "notes": ["Spin–orbit coupling, which is left out, splits a partly filled f shell, and may change the gap and this spectrum markedly.", "The onsets share the error of HSE06's gap. We have no test on such magnets, and in our tests on four magnetic dioxides of actinides HSE06 missed the measured gap by 0.3 eV on average.", "The remaining notes are on the crystal's structure and ground state.", "The ground state's moments on uranium are the spins alone, without the orbital moments that spin–orbit coupling brings. The real moments on uranium, and their order, may be quite different, or they may vanish.", "In our tests on UO₂, CeO₂ and CeF₃, the gap in r²SCAN+U was about 1 to 3 eV too narrow (against the measured gaps in Chen and Kaltsoyannis, J. Phys. Chem. C 126, 11426, 2022; Lukens et al., Chemical Science, 2023; and Itoh et al., Journal of Luminescence, 2009).", "With spin–orbit coupling a gap in r²SCAN+U is usually too narrow, so it needn't be nearer the real one than the gap without.", "r²SCAN+U can choose the wrong magnetic order, or give one to a crystal that really has none."], "caution": "Some of these results are doubtful; see the notes after them.", "structure": {"cell": {"a": 7.531, "c": 4.356}, "sites": [["La", "1a", 0, 0, 0], ["U", "1d", "1/3", "2/3", 0.5], ["Cl", "3j", 0.0571, 0.4211, 0], ["Cl", "3k", 0.2777, 0.2489, 0.5]], "relaxed_in": "r²SCAN+U (U = 1 eV on uranium)", "starting_structure": "a calculated one from the Open Quantum Materials Database"}, "values": {"refractive_index_at_long_wavelengths": 1.89, "electronic_permittivity": 3.58, "refractive_index_at_589_nm": 1.93, "refractive_index_at_589_nm_by_polarisation": {"across c": 1.91, "along c": 1.96}, "birefringence_at_long_wavelengths": 0.046, "birefringence_at_589_nm": 0.051, "abbe_number": 30, "onset_of_direct_absorption_at_1_per_μm_eV": 3.2, "onset_above_band_gap_eV": 0.14, "onset_of_direct_absorption_at_10_per_μm_eV": 5.84, "direct_absorption_at_589_nm_per_μm": 0, "efficiency_of_an_ideal_solar_cell_0.5_μm_thick_by_direct_absorption_percent": 1.8}, "ground_state": {"method": "r²SCAN+U", "program": "dft", "energy_above_hull_meV_per_atom": 0, "magnetic_order": "antiferromagnetic"}, "notes_on_the_results": {"notes": ["Every transition is moved up by 1.23 eV, which makes the least direct gap 3.10 eV, as in HSE06. The band gap in HSE06 is 3.06 eV, and without phonons nothing is absorbed between the two.", "The transition across r²SCAN+U's least direct gap is forbidden or nearly so: its Kane energy 2|p|²/m is under 0.01 eV. No transition at that point up to 3.0 eV higher has a mean Kane energy of 1 eV.", "The polarisations' onsets lie close together: their spread, from where one reaches 1 per μm to where all do, is 0.06 eV.", "Up to 10 eV, the mean ε₂, smoothed by 0.1 eV, has peaks of 0.28 at 3.3 eV, 1.4 at 6.0 eV and 6.9 at 9.1 eV.", "Sunlight (AM1.5G) offers 1.6 mA/cm² above the band gap of 3.06 eV, of which a film 500 nm thick on a mirror, with no reflection at its front, absorbs 0.7. With only the radiative loss of a perfect absorber with that gap, a film's efficiency would be 1.8%.", "In a magnet one shift for all transitions is crude, and those within an ion's own shell, which colour many such crystals, are missing. Its magnetic order, with its orbitals, has less symmetry than the given structure, and so adds to any difference between polarisations. Domains, or warmth, would average that part out. With uranium, spin–orbit coupling could lower the edge by anything from almost nothing to about 1.2 eV, and no value from this spectrum is corrected for that. If p, d or f levels of uranium form a band edge, spin–orbit coupling mixes them, which can brighten a weak or forbidden transition, though not one that parity forbids. r²SCAN+U misplaces the f levels of La and uranium, so the transitions from or to them are unreliable.", "The order of its spins splits polarisations that the given structure makes alike, so the spread of the onsets is unsure, and the birefringence may owe something to that order.", "The remaining notes are on the crystal's structure and ground state.", "An order of the f orbitals strains the crystal by up to 0.4% and shifts atoms by up to 0.02 Å, which is averaged out in the structure that is given."]}, "run_times": {"this_property": ["HSE06 single point with band energies (16 atoms, 3×3×3 k-mesh, bands at 5 k-points, spin-polarised): 7.3 min on 16 vCPUs (AMD EPYC).", "HSE06 single point with band energies (16 atoms, 3×3×3 k-mesh, bands at 5 k-points, spin-polarised): 3.9 min on 32 vCPUs (AMD EPYC).", "PBEsol+U single point, 2 runs (16 atoms, 6 k-points, spin-polarised): 7 to 22 s each on 4 vCPUs (AMD EPYC).", "PBEsol+U search for the lowest filling of the orbitals (16 atoms, 6 k-points, spin-polarised, light settings): 30 s on 4 vCPUs (AMD EPYC).", "r²SCAN+U single point with independent-particle optics, 2 runs (16 atoms, 105 k-points, spin-polarised): 2.4 min (1 k-point for the optics, 77 empty bands) and 25 min (125 empty bands, k·p interpolation between the k-points) on 16 vCPUs (Intel Xeon).", "Together these used 11 vCPU-hours."]}}